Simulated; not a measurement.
{"series": "Fluorite oxides with 4 Y on cation sites and 2 anion vacancies, in a cell of 32 formula units, as a (001) film at 0% strain", "what_changes": "the host", "about": "These values are gathered from the members' own records, and the series may have further members that aren't given here. A pair of members is compared in the methods that have both. The methods disagree on it if two put it in opposite orders, each by more than any stated margin, and it's otherwise too close to tell if one is within that margin. Signs are counted likewise. A percentage is null where the mean size is within the margin. Agreement between methods doesn't show that they're right.", "quantities": [{"quantity": "the monoclinic (P2₁/c) phase's energy over that of the polar phase in the film's named orientation, in meV per formula unit"}, {"quantity": "the tetragonal (P4₂/nmc) phase's energy over that of the polar phase in the film's named orientation, in meV per formula unit"}, {"quantity": "the best-oriented polar phase's energy over that of the polar phase in the film's named orientation, in meV per formula unit"}, {"quantity": "the polar phase's gap, in eV", "methods_and_checks": ["DFT, from structures that the learned potential PET-MAD proposed. Each semilocal functional has its own relaxations, and any other method is a single point on those of r²SCAN+rVV10. A film is a bulk cell, strained from its own composition's stress-free polar phase. The gap counts a defect's level. The nearest checks against measurements follow. The HSE06 gap, against a film of Hf0.5Zr0.5O2: 6% too high on 1 value (mark 10%). This met our marks."], "members": [{"member": "Hf0.5Zr0.5O2", "r²SCAN+rVV10": 4.19, "r²SCAN": 4.23, "PBEsol": 3.76, "LDA": 3.75, "HSE06": 5.33}, {"member": "HfO2", "r²SCAN+rVV10": 4.29, "r²SCAN": 4.34, "PBEsol": 3.84, "LDA": 3.84, "HSE06": 5.43}, {"member": "ZrO2", "note": "Its own record lists a doubt. Of two searches for the stress-free polar phase, before any neutral vacancy was added, the less distorted cell was kept, which lay 15% of the way to another phase or variant. The other, at 28%, was 20 meV per formula unit lower in r²SCAN+rVV10.", "r²SCAN+rVV10": 3.87, "r²SCAN": 3.93, "PBEsol": 3.45, "LDA": 3.44, "HSE06": 4.96}], "agreement": {"margin": 0.03, "all methods": {"on_each_member's_sign": {"agree": 3, "disagree": 0}, "on_each_pair's_order": {"agree": 3, "disagree": 0}}, "r²SCAN against r²SCAN+rVV10": {"on_each_member's_sign": {"agree": 3, "disagree": 0}, "on_each_pair's_order": {"agree": 3, "disagree": 0}, "mean_difference": 0.05, "mean_absolute_difference_as_percent_of_the_mean_size": 1.2, "mean_absolute_difference_in_changes_between_members_as_percent_of_their_mean_size": 4.8}, "PBEsol against r²SCAN+rVV10": {"on_each_member's_sign": {"agree": 3, "disagree": 0}, "on_each_pair's_order": {"agree": 3, "disagree": 0}, "mean_difference": -0.433, "mean_absolute_difference_as_percent_of_the_mean_size": 10.5, "mean_absolute_difference_in_changes_between_members_as_percent_of_their_mean_size": 7.1}, "LDA against r²SCAN+rVV10": {"on_each_member's_sign": {"agree": 3, "disagree": 0}, "on_each_pair's_order": {"agree": 3, "disagree": 0}, "mean_difference": -0.44, "mean_absolute_difference_as_percent_of_the_mean_size": 10.7, "mean_absolute_difference_in_changes_between_members_as_percent_of_their_mean_size": 4.8}, "HSE06 against r²SCAN+rVV10": {"on_each_member's_sign": {"agree": 3, "disagree": 0}, "on_each_pair's_order": {"agree": 3, "disagree": 0}, "mean_difference": 1.12, "mean_absolute_difference_as_percent_of_the_mean_size": 27.3, "mean_absolute_difference_in_changes_between_members_as_percent_of_their_mean_size": 11.9}}}, {"quantity": "the barrier to uniform reversal across the cation planes, in meV per formula unit"}, {"quantity": "the barrier on the lowest free path found, in meV per formula unit"}, {"quantity": "the polarisation that reverses across the cation planes, in μC/cm²", "methods_and_checks": ["DFT, from structures that the learned potential PET-MAD proposed. Each semilocal functional has its own relaxations, and any other method is a single point on those of r²SCAN+rVV10. A film is a bulk cell, strained from its own composition's stress-free polar phase. The nearest checks against measurements follow, for r²SCAN+rVV10. The polarisation by the tetragonal route, against spontaneous ones inferred from Y-doped HfO2 films: 12% off on 3 values (mark 20%). This met our marks. That polarisation, against √3 times the remanent one of (111) HfO2 films with Ce, Y or Zr: 2.1 times as large on 5 values (mark 20%); the changes are 46% off; 2 of 2 go the right way. This missed our marks. A remanent value counts only the part of a film that is polar and switches."], "members": [{"member": "Hf0.5Zr0.5O2", "note": "Its own record lists a doubt. In LDA, the reversed state of the route across the cation planes relaxed to a structure nearer to the tetragonal phase.", "r²SCAN+rVV10": 70.4, "r²SCAN": 70.7, "PBEsol": 70.4}, {"member": "HfO2", "r²SCAN+rVV10": 70.0, "r²SCAN": 70.3, "PBEsol": 69.7, "LDA": 70.7}, {"member": "ZrO2", "note": "No value, as the reversed state relaxed to a structure nearer to the tetragonal phase."}], "agreement": {"margin": 0.3, "all methods": {"on_each_member's_sign": {"agree": 2, "disagree": 0}, "on_each_pair's_order": {"agree": 1, "disagree": 0}}, "r²SCAN against r²SCAN+rVV10": {"on_each_member's_sign": {"agree": 2, "disagree": 0}, "on_each_pair's_order": {"agree": 1, "disagree": 0}, "mean_difference": 0.3, "mean_absolute_difference_as_percent_of_the_mean_size": 0.4, "mean_absolute_difference_in_changes_between_members_as_percent_of_their_mean_size": 0.0}, "PBEsol against r²SCAN+rVV10": {"on_each_member's_sign": {"agree": 2, "disagree": 0}, "on_each_pair's_order": {"agree": 1, "disagree": 0}, "mean_difference": -0.15, "mean_absolute_difference_as_percent_of_the_mean_size": 0.2, "mean_absolute_difference_in_changes_between_members_as_percent_of_their_mean_size": 75.0}}}]}